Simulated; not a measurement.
{"formula": "Sr5Cr3O12F", "space_group": "P6_3", "property": "Bader charges", "method": {"name": "r²SCAN+U (U = 1 eV on Cr), with Bader's analysis of the density", "program": "our DFT code", "known_error": "In our tests on over 100 crystals, our DFT code's and VASP's mean charges of an element differed by 0.01 e in the median, and by about 0.3 e at most, in perchlorates, where our DFT code's match a calculation with all the electrons."}, "notes": ["A Bader charge is not an oxidation state: in a salt it's usually smaller, and in an alloy it also counts how the atoms share the space.", "Our own script averages the atoms' charges, and gives any maximum of the density on a bond between two like atoms of a non-metal or metalloid to those atoms.", "The remaining notes are on the crystal's structure and ground state.", "r²SCAN+U can choose the wrong magnetic order, or give one to a crystal that really has none.", "With a U, an order of the d orbitals can distort a crystal far more than it really does."], "caution": "The crystal's structure or ground state is in some doubt; see the notes after the results.", "values": {"mean_charges_e": {"Sr": 1.67, "Cr": 2.07, "O": -1.14, "F": -0.87}, "mean_basin_volumes_Å3": {"Sr": 16.9, "Cr": 7.6, "O": 16.0, "F": 19.2}}, "structure": {"cell": {"a": 9.953, "c": 7.435}, "sites": [["Sr", "2b", "1/3", "2/3", 0], ["Sr", "2b", "1/3", "2/3", 0.5], ["Sr", "6c", 0.0095, 0.2496, 0.2525], ["Cr", "6c", 0.0303, 0.3993, 0.7533], ["O", "6c", 0.0859, 0.3355, 0.5723], ["O", "6c", 0.0965, 0.3513, 0.9376], ["O", "6c", 0.1277, 0.5967, 0.7479], ["O", "6c", 0.1663, 0.6869, 0.2521], ["F", "2a", 0, 0, 0.2683]], "relaxed_in": "r²SCAN+U (U = 1 eV on Cr)", "starting_structure": "a calculated one from the Materials Project"}, "ground_state": {"method": "r²SCAN+U", "program": "our DFT code", "energy_above_hull_meV_per_atom": 0, "magnetic_order": "ferromagnetic", "kind_of_order_is_decided_in_this_method": false}, "notes_on_the_results": {"notes": ["The remaining notes are on the crystal's structure and ground state.", "The crystal's relaxation moved far from the starting structure.", "The crystal's relaxation began in space group P6_3/m with 42 atoms in the primitive cell, and didn't keep that symmetry.", "The magnetic order is undecided, since the lowest states are too close to rank with confidence.", "The gap depends on the order: in r²SCAN+U and on the same k-points, another state, with opposed spins and no net moment, has a gap that is 0.11 eV wider.", "In our tests on oxides of tetravalent or pentavalent Cr, so narrow a gap in r²SCAN with a U was typically a quarter of HSE06's. So it may be several times too narrow, though the only one that we could set against measurement was too wide."]}, "run_times": {"this_property": ["Our DFT code, r²SCAN+U single point with Bader charges (42 atoms, 72 k-points, spin-polarised): 3.4 min on 16 vCPUs (Intel Xeon)."]}}